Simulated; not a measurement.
{"formula": "ZnAs2O4", "space_group": "P2_1/c", "property": "point defect", "of": {"defect": "F on O's site", "site": ["O", "4e", 0.496, 0.2372, 0.6936]}, "method": {"name": "HSE06 supercell at one k-point, with the atoms held where r²SCAN+rVV10 left them after a search in PBEsol, and corrected for its size", "program": "VASP 6.6.1, with our DFT code for the band gap and the permittivities, and pydefect 0.10.1 for the correction", "known_error": "Twenty donors' levels were 0.13 eV from measured ones on average, but the eight deeper than 0.1 eV were 0.3 off and the worst 1.2."}, "notes": ["Charges from +1 to −1 were calculated, in a supercell of 112 atoms whose images lie 10.0 Å apart. There, at one mean-value k-point, away from Γ, VASP relaxed 13 defect structures with PBEsol, and then, with r²SCAN+rVV10, the best at each charge that the defect held. A relaxation stops, often at its first step in the second functional, once it is predicted to gain under 4 meV more in the first or 8 meV in the second, and that gain is counted. One that runs out of steps may have up to 50 meV left. The size correction (after Kumagai and Oba) uses a static permittivity of 6.7 to 9.8 by axis. Of three sites it is on the one that is lowest at a charge of +1, by 0.03 and 0.30 eV in PBEsol. Its other charges were started only there, and on another site its levels may differ. Of the four sites that O has, only three were calculated.", "Only the nearest neighbours are listed, so longer bonds may be left out.", "The remaining notes are on the crystal's structure and ground state.", "The gap in r²SCAN+rVV10 is typically 20 to 30% too narrow, by our tests."], "caution": "Some of these results are doubtful; see the notes after them.", "values": {"host_band_gap_eV": 4.84, "stable_charges": [1, 0, -1], "transition_levels": [{"charges": "+1/0", "above_valence_band_eV": 3.2, "below_conduction_band_eV": 1.64}, {"charges": "0/-1", "above_valence_band_eV": 3.61, "below_conduction_band_eV": 1.23}]}, "structure": {"cell": {"a": 4.531, "b": 4.989, "c": 17.469, "beta": 91.07}, "sites": [["Zn", "4e", 0.2452, 0.0122, 0.2487], ["As", "4e", 0.0094, 0.7267, 0.0906], ["As", "4e", 0.4926, 0.7175, 0.9068], ["O", "4e", 0.0093, 0.2346, 0.8091], ["O", "4e", 0.1097, 0.6204, 0.9117], ["O", "4e", 0.3915, 0.6295, 0.0836], ["O", "4e", 0.496, 0.2372, 0.6936]], "relaxed_in": "r²SCAN+rVV10", "starting_structure": "a measured one from the Crystallography Open Database"}, "ground_state": {"method": "r²SCAN+rVV10", "program": "our DFT code", "energy_above_hull_meV_per_atom": 0, "magnetic_order": "none"}, "notes_on_the_results": {"notes": ["VASP then ran HSE06 on three of the defect's structures and on the perfect cell, with the atoms held. Those are the states that were stable in r²SCAN or might become so, and the hybrid hasn't tested any other charge. The valence-band top is the perfect cell's highest level, moved by r²SCAN's step from its k-point to the true top, and the gap of 4.8 eV is HSE06's by our DFT code.", "As the Fermi level rises through the gap, the defect's charge goes from +1 to 0, then −1. (+1/0) lies 3.20 eV above the valence-band top and 1.64 eV below the conduction-band bottom. (0/−1) lies 3.61 eV above the valence-band top and 1.23 eV below the conduction-band bottom.", "Counting from the valence-band top, the study from r²SCAN+rVV10's energies, in the same gap, has (+1/0) at 3.06 eV; (0/−1) at 3.47 eV.", "At a charge of +1, it has 1 As at 2.00 Å and 2 Zn at 2.15 to 2.22 Å, where O had 1 As at 1.76 Å and 2 Zn at 1.96 Å. At a charge of 0, with one unpaired electron and 70% of the atoms' spin on one As, it has 2 Zn at 1.94 Å, where O had 1 As at 1.76 Å and 2 Zn at 1.96 Å (of which 1 As is now 2.58 Å away), and lies 0.4 Å off the site. At a charge of −1, it has 2 Zn at 1.92 Å, where O had 1 As at 1.76 Å and 2 Zn at 1.96 Å (of which 1 As is now 2.89 Å away), and lies 0.3 Å off the site, and one As atom has moved 0.9 Å away from the defect's site.", "HSE06 often makes so wide a gap too narrow, by a few tenths of an eV or, in the widest, by over 2 eV, so levels may lie further from one edge or both than is given, and one just inside the true gap may be missed.", "The remaining notes are on the crystal's structure and ground state.", "An estimate puts this formula's other structure higher. It rests on a stored DFT result in our DFT code's r²SCAN+D4, shifted by a fit to the scale of our DFT code's r²SCAN+rVV10. Only the shift depends on a structure that a learned potential relaxed."]}, "run_times": {"this_property": ["Our DFT code, r²SCAN single point, 2 runs (28 atoms): 12 s (24 k-points) and 58 s (96 k-points) on 4 vCPUs (Intel Xeon).", "Our DFT code, r²SCAN single point with band energies, 4 runs (28 atoms): from 17 s (50 k-points, bands at 4 k-points) to 98 s (24 k-points, bands at 32 k-points) on 4 vCPUs, summing to 4.3 min.", "Our DFT code, HSE06 single point with band energies (28 atoms, 18 k-points, bands at 2 k-points): 3.2 min on 16 vCPUs (Intel Xeon Platinum 8124M).", "Our DFT code, r²SCAN DFPT Γ-point phonons, permittivity and Born charges with their ground state (28 atoms, 24 k-points, further k-points of its own for the field's response): 3.6 min on 4 vCPUs (AMD EPYC).", "pydefect, finite-size charge corrections, 14 runs: 2 to 4 s each on 4 vCPUs (AMD EPYC), summing to 46 s.", "Its runs, timed or not, include those on the perfect crystal, and the semilocal search for the defect's structures."]}}